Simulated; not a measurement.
{"formula": "La6GeS4", "space_group": "Cmcm", "property": "magnetic ground state among collinear orders", "method": {"name": "r²SCAN+rVV10", "program": "dft", "known_error": "On metals with no moment on V to Ni or in an f shell in our tests, it told rightly whether a magnet has a net moment or is an antiferromagnet in 4 of 7, gave moments to 7 of 18 that have no magnetic order, and made weak magnets' moments several times too large. Its competing phases and elements may have used any of our builds. Put on one zero, their energies agreed within 0.13 meV per atom in nine of ten, but about one magnetic run in fifty ended in another state."}, "notes": ["The moments are spins alone, and a site's is that within a sphere whose radius is about 0.4 of its atom's shortest bond.", "A label such as La2 counts that element's sites, in the structure's order.", "The polarisation is averaged over about 0.1 eV.", "r²SCAN+rVV10 can give a metal moments that are too large, or that the real one lacks, and can choose the wrong order."], "caution": "Some of these results are doubtful; see the notes after them.", "values": {"magnetic_order": "ferromagnetic", "kind_of_order_is_decided_in_this_method": false, "net_moment_μB_per_formula_unit": 1.03, "magnetisation_T": 0.04, "site_moments_μB": {"La2": 0.1, "La4": 0.07}, "spin_polarisation_at_fermi_level_percent": 8, "list_of_orders": [{"order": "parallel spins", "energy_meV_per_magnetic_atom": 0}, {"order": "no moments", "energy_meV_per_magnetic_atom": 27}]}, "structure": {"cell": {"a": 4.205, "b": 13.616, "c": 21.016}, "sites": [["La", "4a", 0, 0, 0], ["La", "4c", 0, 0.1757, 0.25], ["La", "8f", 0, 0.272, 0.5837], ["La", "8f", 0, 0.4524, 0.1641], ["Ge", "4c", 0, 0.8378, 0.25], ["S", "8f", 0, 0.092, 0.1248], ["S", "8f", 0, 0.3629, 0.0408]], "relaxed_in": "r²SCAN+rVV10", "starting_structure": "a calculated one from the Alexandria database"}, "ground_state": {"method": "r²SCAN+rVV10", "program": "dft", "energy_above_hull_meV_per_atom": 36}, "notes_on_the_results": {"notes": ["By their coarse meshes of k-points, the list's energies can be several meV off.", "The magnetic order is undecided, since a rougher run with opposed spins, which are slight within the atomic spheres, ended near or below parallel spins and wasn't followed up. The values are for the lowest of the other states.", "No state is clearly lower than this one, of those found from eight collinear starts. The list's distances and energies, per magnetic atom, are from rougher runs with fewer k-points, on the structure relaxed from parallel spins. With the two compared states relaxed and with the full k-points, the best other state lies 25 meV per magnetic atom higher. Most of the moment lies outside the spheres of the atoms that count as magnetic, so these energies aren't couplings between those atoms' spins. One rougher run, whose opposed spins are slight within the atomic spheres, ended 0.4 meV per magnetic atom below parallel spins, and isn't counted among the other states. So parallel spins may lead by less or not at all. The atoms that count as magnetic here are half of the La."]}}